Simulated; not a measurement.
{"formula": "W5N6", "space_group": "P6_3/mcm", "property": "vacancy", "of": {"defect": "W vacancy", "site": ["W", "4d", "1/3", "2/3", 0], "charge": 0}, "method": {"name": "r²SCAN supercell, relaxed in a fixed cell", "program": "dft", "known_error": "In 25 pure metals the vacancy's energy was 0.3 eV from the measured one on average and up to 1.1 eV off; no alloy or metallic compound was checked, and of magnetic compounds only two oxides, whose O vacancies were 0.3 and 0.9 eV too high."}, "notes": ["It is in a supercell of 88 atoms that repeats every 9.8 Å.", "In the compound the chemical potential of W is at most its element's, and wherever it is lower, the vacancy costs less by as much.", "An element's sites are numbered in the order in which the structure lists them.", "The values leave out spin–orbit coupling."], "caution": "Some of these results are doubtful; see the notes after them.", "values": {"formation_energy_with_its_atom_put_in_its_element_eV": 0.74, "the_same_with_no_atom_moved_eV": 1.52, "element_as": "bcc W (space group Im-3m)", "change_of_net_moment_muB": null}, "structure": {"cell": {"a": 4.876, "c": 11.231}, "sites": [["W", "2a", 0, 0, 0.25], ["W", "4c", "1/3", "2/3", 0.25], ["W", "4d", "1/3", "2/3", 0], ["N", "12k", 0.3331, 0, 0.1311]], "relaxed_in": "r²SCAN", "starting_structure": "a calculated one from the Open Quantum Materials Database"}, "ground_state": {"method": "r²SCAN", "program": "dft", "energy_above_hull_meV_per_atom": 10, "magnetic_order": "none"}, "notes_on_the_results": {"notes": ["Of the sites that DFT relaxed, the cheapest is W3.", "Relaxing moves the nearest atoms: 6 N by 0.03 Å outwards.", "The defect shifts the Fermi level of so small a cell, so the energy can lie 0.5 eV above a lone defect's.", "A learned potential (PET-OMat) gave DFT its first guess, and found no other low minimum by pushing the atoms around this vacancy. Further sites were relaxed only with that potential, which puts W2 and W1 higher, though it can misrank them.", "It came out with a moment of 1.0 μB, which isn't settled, since r²SCAN gives false moments to some non-magnetic metals."]}, "run_times": {"this_property": ["The learned potential PET-OMat, relaxations of a supercell with a vacancy (87 atoms, 3 defect positions): 49 s on 16 vCPUs (AMD EPYC).", "r²SCAN relaxation in a fixed cell, 2 runs (3×3×3 k-mesh): 2.0 min (87 atoms, 6 steps) and 2.6 min (88 atoms, 5 steps) on 4 vCPUs (AMD EPYC).", "r²SCAN relaxation in a fixed cell (87 atoms, 3×3×3 k-mesh, spin-polarised, 6 steps): 3.1 min on 16 vCPUs (AMD EPYC).", "r²SCAN single point, 2 runs (87 atoms, 3×3×3 k-mesh, spin-polarised): 6 to 7 s each on one H100 GPU.", "r²SCAN single point, 3 runs: from 5 s (22 atoms, 108 k-points) to 5.1 min (87 atoms, 3×3×3 k-mesh, spin-polarised) on 4 vCPUs, summing to 5.7 min.", "r²SCAN single point (87 atoms, 180 k-points, spin-polarised): 7.8 min on 16 vCPUs (AMD EPYC).", "Together these used 3.8 vCPU-hours and 13 s of an H100.", "Its runs, timed or not, include those on the perfect crystal, but not any shared ones behind its element's energy."]}}